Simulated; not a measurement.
{"formula": "BaWF6", "space_group": "C2/m", "property": "a calculation that gave no result", "of": {"calculation": "magnetocrystalline anisotropy", "settings": {"functional": "r2SCAN", "self-consistent": false}}, "method": {"name": "magnetocrystalline anisotropy, for the crystal as relaxed in r²SCAN+U (U = 3 eV on W)", "program": "dft"}, "notes": ["The remaining notes are on the crystal's structure and ground state.", "The gap in r²SCAN+U may be too narrow, but a U on Mo or W can also open a gap in a crystal that is really a metal.", "The magnetic orders were compared without spin–orbit coupling, which is strong on W, and can change which is lowest.", "r²SCAN+U can choose the wrong magnetic order, or give one to a crystal that really has none.", "With a U, an order of the d orbitals can distort a crystal far more than it really does."], "caution": "The crystal's structure or ground state is in some doubt; see the notes after the results.", "structure": {"cell": {"a": 6.744, "b": 7.621, "c": 4.789, "beta": 101.02}, "sites": [["Ba", "2a", 0, 0, 0], ["W", "2d", 0, 0.5, 0.5], ["F", "4i", 0.2111, 0, 0.5643], ["F", "8j", 0.1077, 0.3231, 0.7836]], "relaxed_in": "r²SCAN+U (U = 3 eV on W)", "starting_structure": "a calculated one, made by putting other elements into a structure from the Materials Project or the Crystallography Open Database and relaxing it with the learned potential PET-OMat"}, "ground_state": {"method": "r²SCAN+U", "program": "dft", "energy_above_hull_meV_per_atom": 0, "magnetic_order": "ferromagnetic", "kind_of_order_is_decided_in_this_method": false}, "notes_on_the_results": {"notes": ["The anisotropy is not settled, since second variation couldn't be solved, and self-consistent runs alone aren't made for an order of so low a symmetry. The finest k-mesh has 128 points, with a smearing of 0.05 eV.", "The remaining notes are on the crystal's structure and ground state.", "The crystal's relaxation began in space group R-3m with 8 atoms in the primitive cell, and didn't keep that symmetry.", "Learned potentials relaxed some other structures of this formula and put them higher, and DFT didn't calculate them, so one may still be lower.", "The lowest calculated mixture of competing phases rests on the fitted energy of W, with which that metal's compounds are usually off by 0.1 eV for each of its atoms, and seldom by over 0.3. Alloys and other metal-rich compounds of W are left out in r²SCAN+U, and one of them might lower the mixture.", "The magnetic order is undecided, since the lowest states are too close to rank with confidence.", "The gap depends on the order: in r²SCAN+U and on the same k-points, another state, with opposed spins and no net moment, has a gap that is 0.05 eV wider."]}, "run_times": {"this_calculation": ["r²SCAN single point with force-theorem magnetic anisotropy, stopped by an error (8 atoms, 75 k-points, spin-polarised): 14 s on 16 vCPUs (AMD EPYC).", "r²SCAN single point, 2 runs (8 atoms, spin-polarised): 16 s (75 k-points) and 24 s (128 k-points) on 4 vCPUs (AMD EPYC).", "pymatgen, Ewald sums of magnetic dipoles: 1 s on 4 vCPUs (Intel Xeon).", "Together these used 6.5 vCPU-minutes."]}}